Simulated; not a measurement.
{"property": "capture of carriers at a defect's level", "host": "diamond", "formula": "C", "space_group": "Fd-3m", "defect": "F on a site of C", "symbol": "F_C", "level": "(+2/+1)", "series": ["Capture at the levels of F_C in diamond", "Capture at the (+2/+1) level of F_C in diamond, alone and with a neighbouring defect", "Capture at the (+2/+1) level of defects on a site of C in diamond", "Capture at the (+2/+1) level of F on a group-IV site, in several hosts"], "method": "Every value is calculated by DFT, and not measured, in our plane-wave PAW DFT code. Each is under its method's name: the screened hybrid HSE06; DD-r²SCAN, which is r²SCAN with a share of 1/ε∞ = 0.173 of unscreened exact exchange; the middle-range hybrid HISS; or plain r²SCAN, whose gap is too narrow. The cell has 216 sites, on r²SCAN's lattice, with a shifted 2×2×2 k-mesh and smooth cutoffs centred on 510 eV (HSE06 and HISS) and 570 eV (DD-r²SCAN and r²SCAN). Each charge's start came from a search of many sites, shapes and spins in r²SCAN and HSE06. HSE06 relaxed those starts. To find two states that a downhill path joins, one charge's structure is then given the other charge and relaxed. Each method relaxed both states at those spins, and followed each along the line through the minima, with closed shells kept unpolarised. Lower electronic states were searched for at both minima's structures, and not at the other points. The points take a looser SCF tolerance than the default, which moved a test's energy by under 0.2 meV. Where the carrier leaves its orbital on the defect, the difference of the two curves is extended as a straight line. Levels have Kumagai and Oba's correction (Phys. Rev. B 89, 195205), and count from that method's own band edges. Cross-sections follow Alkauskas, Yan and Van de Walle (Phys. Rev. B 90, 075202), on each method's anharmonic curves. All take HSE06's electron–phonon coupling with the bands within 26 meV of the edge, uncorrected for the cell's charge, and a point charge's Sommerfeld factor at HSE06's harmonic mean mass. That analysis is by our own code. There is no spin–orbit coupling, dispersion term, vibrational entropy or narrowing of the gap by vibrations.", "lab_check": {"result": "This kind missed most of the marks that were set before it was compared with measurements. Only its levels passed. The figures are HSE06's, mostly for Si, Ge and GaN, and no gate oxide or silicon nitride was checked.", "levels": "Passed in HSE06 and DD-r²SCAN, and missed in the other two. 55 of 57 were found, and missed by 0.13 eV on average (10% of the gap), and by up to 0.67. DD-r²SCAN's missed by 0.13, HISS's by 0.18 and r²SCAN's by 0.28. Differences within a host missed by 0.14 eV, which is 90% of their mean size, though those over 0.2 eV had the right sign in 93% of pairs. The only three in oxides (Ga₂O₃ and ZnO) were all about 0.4 eV too shallow (34 to 71% of their depth). HSE06's gaps of GaN and AlN are 8% too narrow, and the other hybrids' 5 to 16% too wide. Oxides' gaps may be further off.", "relaxation_energies": "Missed. 20 were too large by 0.17 eV on average (53% of the measured mean), as an offset and not a factor, and the other hybrids' were larger still. In GaN about 0.07 eV of that comes from how the measured ones are defined. Changes within a host were good to 28%, and those over 0.1 eV had the right sign in 96% of pairs. Ten phonon energies were 37% too low, largely as they leave out the ions beyond the cell.", "light": "Missed. All 16 energies were too low, by 0.45 eV on average (17%; DD-r²SCAN's missed by 12% and HISS's by 11%) and by up to 1.3 in ZnO, though changes over 0.2 eV within a host all had the right sign. Ten widths in GaN were within 11% on average, but their order was unreliable.", "cross_sections": "Missed badly. 30 of 44 got a value. The 16 that release under three times their relaxation energy were off by a median factor of 10, and by up to 10⁵. The other 14 were off by a median factor of about 6,000, and by up to 10¹⁰ or more, nearly all too low, as were all 7 at attractive centres.", "barriers": "Missed. The cross-sections' own had a value for only 11, which missed by 0.02 eV on average, or as much as their size. Of the 16 classical barriers on the curves, 8 were under 0.1 eV, and the rest were 0.12 to 2.3 eV. So a high barrier or a small cross-section here doesn't show that the real capture is slow."}, "known_error": "A random sample, of 69 levels of 25 defects, was repeated in HSE06 in a cell about twice as large, at one k-point. In gaps over 2 eV the levels moved by 0.3% of the gap on average, the relaxation energies by 1.5% of their mean and the barriers by 5% of theirs. In narrower gaps those were 1.3%, 7% and 27%, the last mostly in a few cases. Cross-sections typically moved under twofold, but at worst by over 10⁵ (in Ge). By the later, fuller set of those repeats, about one in nine distances between the minima, and one in seven Huang–Rhys factors, moved by 10% or more. Searching 26 crossings in all coordinates changed their barriers by about 20% of their mean, and lowered 5 by over 0.1 eV. In a small cell, VASP's HSE06 repeated 172 sums of the two relaxation energies to 0.3% of their mean in the wider gaps, and to 0.5% in the narrower. In one more it ended in another electronic state, and was 55% higher. A barrier that rests on an extended curve is rough. Searching 47 defects again, with three times the random moves, found a state that was over 0.1 eV lower at 5 of their 154 stable charges (3%), all in oxides.", "definitions": "Q is the mass-weighted distance along the straight line from the higher charge's minimum (x = 0) to the lower's (x = 1). A charge's relaxation energy is its energy at the other's structure above its own minimum. Its phonon energy is from the cell's curvature along Q about that minimum, and its Huang–Rhys factor counts the phonons in its relaxation. A barrier on the curves is the least classical energy at which the two states meet, with the carrier at its band's edge. Tunnelling or a crossing off the line can make a real activation energy far lower, and a repulsive centre's field adds to it. Marcus's is (released − λ)²/4λ, for the mean relaxation energy λ, where the two are within twofold. A capture is inverted if it releases more than the final charge's relaxation energy. Light's energies are vertical ones, between the level and that band's edge. They're given where they lie in the gap and both charges keep the carrier on the defect, and don't show that it glows. A width is at half height, for a Gaussian. It takes one vibration along the line for all those in the cell, and so is narrower than they would give wherever soft and stiff ones both take part. A cross-section is for direct capture by many phonons alone, into one final structure, and is the coefficient over √(3kT/m), with the density-of-states mass. It leaves out capture through excited or hydrogen-like states, other vibrations, Auger capture and light, so a real one can be far larger. The carrier is taken to be in its band, though many oxides trap holes by themselves. A host's atom between the sites, with an empty site beside it, has sometimes just swung aside by about 1 Å, with its bonds whole. A small v is a vacancy.", "notes_with_values_in_HSE06_unless_they_name_another_method": ["Some of these results are doubtful; see the notes after them."], "band_gap_eV": {"HSE06": 5.3, "DD-r²SCAN": 5.59, "HISS": 6.02, "r²SCAN": 4.36}, "level_above_valence_band_eV": {"HSE06": 0.2, "DD-r²SCAN": 0.2, "HISS": 0.27, "r²SCAN": -0.23}, "distance_between_the_minima_u½Å": {"HSE06": 2.11, "DD-r²SCAN": 2.07, "HISS": 1.68, "r²SCAN": 2.2}, "longest_move_of_an_atom_Å": {"HSE06": 0.46, "DD-r²SCAN": 0.45, "HISS": 0.35, "r²SCAN": 0.49}, "states": [{"charge": 2, "net_spin_μB": 1, "structure_in_HSE06": "One F lies on a 4-fold site of C, with 1 C at 1.45 Å.", "relaxation_energy_eV": {"HSE06": 0.16, "DD-r²SCAN": 0.18, "HISS": 0.28, "r²SCAN": 0.12}, "phonon_energy_meV": {"HSE06": 54, "DD-r²SCAN": 53, "HISS": 51, "r²SCAN": 53}, "Huang_Rhys_factor": {"HSE06": 2.9, "DD-r²SCAN": 3.3, "HISS": 5.5, "r²SCAN": 2.2}}, {"charge": 1, "net_spin_μB": 0, "structure_in_HSE06": "One F lies 0.37 Å from a 4-fold site of C, with 1 C at 1.40 Å.", "relaxation_energy_eV": {"HSE06": 0.16, "DD-r²SCAN": 0.21, "HISS": 0.28, "r²SCAN": 0.12}, "phonon_energy_meV": {"HSE06": 77, "DD-r²SCAN": 76, "HISS": 68, "r²SCAN": 70}, "Huang_Rhys_factor": {"HSE06": 2.1, "DD-r²SCAN": 2.8, "HISS": 4.2, "r²SCAN": 1.7}}], "electron_capture": {"reaction": "F_C(+2) + e⁻ → F_C(+1)", "centre": "attractive", "energy_released_eV": {"HSE06": 5.09, "DD-r²SCAN": 5.38, "HISS": 5.75, "r²SCAN": 4.59}, "barrier_on_the_curves_eV": {"HSE06": "not found, as the level stops moving", "DD-r²SCAN": "not found, as the level stops moving", "HISS": "not found, as the level stops moving", "r²SCAN": "not found, as the level stops moving"}, "Marcus's_barrier_eV": {"HSE06": "over 2.5", "DD-r²SCAN": "over 2.5", "HISS": "over 2.5", "r²SCAN": "over 2.5"}, "emitted_light_eV": {"HSE06": 4.93, "DD-r²SCAN": 5.17, "HISS": 5.46}, "its_width_at_0_K_eV": {"DD-r²SCAN": 0.04}, "absorbed_light_that_frees_the_carrier_eV": {"HSE06": 5.25, "DD-r²SCAN": 5.56}, "no_cross_section": "The curves give none."}, "hole_capture": {"reaction": "F_C(+1) + h⁺ → F_C(+2)", "centre": "repulsive", "energy_released_eV": {"HSE06": 0.2, "DD-r²SCAN": 0.2, "HISS": 0.27, "r²SCAN": -0.23}, "barrier_on_the_curves_eV": {"HSE06": 0.02, "DD-r²SCAN": 0.01, "HISS": 0.0, "r²SCAN": "over 2.5"}, "Marcus's_barrier_eV": {"HSE06": 0.0, "DD-r²SCAN": 0.0, "HISS": 0.0, "r²SCAN": 0.26}, "absorbed_light_that_frees_the_carrier_eV": {"HSE06": 0.37, "DD-r²SCAN": 0.41, "HISS": 0.56}, "no_cross_section": "No usable electron–phonon coupling was obtained."}, "agreement_between_methods": {"the_level_lies": {"in the gap's lower half": "HSE06, DD-r²SCAN and HISS", "outside the gap": "r²SCAN"}, "the_electron's_capture_is": {"inverted": "HSE06, DD-r²SCAN, HISS and r²SCAN"}, "the_hole's_capture_is": {"inverted": "HSE06 and DD-r²SCAN", "not inverted": "HISS and r²SCAN"}, "range_of_λ_among_the_hybrids_as_percent_of_its_mean": 56}, "atoms_in_HSE06": {"bonds_and_near_distances_that_change_most_Å_from_+2_to_+1": ["C4–F1 1.958 → 1.404", "C1–F1 1.452 → 1.863", "C8–C4 1.470 → 1.515", "C5–C9 1.536 → 1.578", "C11–C6 1.564 → 1.525", "C7–C10 1.564 → 1.525"], "columns": "atom | place at x = 0, in Å from the defect's middle | move to x = 1, in Å | moments at x = 0 and 1, in μB", "nearest_atoms": ["F1 | 0.00 0.00 0.00 | 0.31 0.31 0.14 | 0.07 0.00", "C1 | -0.84 -0.84 0.84 | -0.05 -0.05 0.05 | 0.03 0.00", "C2 | 1.23 -0.90 -1.23 | -0.03 0.01 0.00 | 0.19 -0.43", "C3 | -0.90 1.23 -1.23 | 0.01 -0.03 0.00 | 0.19 0.43", "C4 | 1.23 1.23 0.90 | -0.07 -0.07 -0.04 | 0.18 0.00", "C5 | -1.64 -1.64 -0.15 | 0.03 0.03 -0.02 | 0.00 0.00", "C6 | 1.95 0.17 1.63 | 0.02 0.01 0.03 | 0.01 0.00", "C7 | 0.17 1.95 1.63 | 0.01 0.02 0.03 | 0.01 0.00", "C8 | 1.95 1.95 -0.16 | 0.01 0.01 0.01 | 0.01 0.00", "C9 | -2.53 -2.53 0.73 | 0.00 0.00 0.01 | 0.00 0.00", "C10 | 1.07 2.86 2.53 | -0.01 0.00 0.00 | 0.01 0.00", "C11 | 2.86 1.07 2.53 | 0.00 -0.01 0.00 | 0.01 0.00"]}, "curves_in_HSE06": {"columns": "x | Q in u½Å | the cell's energy in eV above its own minimum, of F_C(+2) | of F_C(+1). Brackets mark a point that the curve leaves out, as one charge's electrons are changing their state there or before it, and a dash one that wasn't obtained.", "points": ["-0.92 | -1.93 | 2.618 | –", "-0.71 | -1.49 | 1.417 | (1.420)", "-0.49 | -1.04 | 0.605 | 0.762", "-0.42 | -0.89 | 0.423 | 0.587", "0.00 | 0.00 | 0.000 | 0.165", "0.25 | 0.53 | 0.064 | 0.193", "0.50 | 1.05 | 0.141 | 0.206", "0.75 | 1.58 | 0.136 | 0.104", "1.00 | 2.11 | 0.158 | 0.000", "1.35 | 2.84 | 1.043 | 0.672", "1.47 | 3.11 | 1.971 | 1.516", "1.58 | 3.32 | 3.185 | 2.659"]}, "host_crystal": {"primitive_cell_Å": ["0.0000 1.7799 -1.7799", "-1.7799 -1.7799 0.0000", "0.0000 1.7799 1.7799"], "supercell_matrix": [[-3, 0, 3], [-3, 0, -3], [-3, -6, -3]], "nearest_image_Å": 10.7, "means_over_directions_in_r²SCAN": {"optical_permittivity": 5.78, "static_permittivity": 5.78}, "masses_of_one_band_and_valley_in_HSE06": {"electron": {"density_of_states": 0.48, "harmonic_mean": 0.37}, "hole": {"density_of_states": 0.61, "harmonic_mean": 0.33}}}, "notes_on_the_results": {"notes_with_values_in_HSE06_unless_they_name_another_method": ["F_C(+1) has opposed moments, and may be a broken-symmetry stand-in for its true spin state.", "In HSE06, DD-r²SCAN, HISS and r²SCAN the level stops moving along the line before it reaches the conduction band. An excited state, which an extended curve may follow, or other motions could still take it there, so this doesn't show that electrons are captured slowly.", "In HISS the carrier changes its orbital on the defect between the minima. The curves keep to one orbital, so barriers beyond that change are less sure.", "In r²SCAN the level lies outside the gap, so one of the two charges would give up its carrier to a band.", "In r²SCAN the bound on the hole's barrier holds only on this straight line. Two parabolas with the mean relaxation energy would cross at under half that height, so a bent path may be far lower."]}, "run_times": ["HSE06 relaxation and search for lower electronic states in our DFT code, 3 runs (216 atoms): 34 to 121 s each on one H100.", "HSE06 in our DFT code: both charges' relaxations, the points of both curves, and the searches for lower electronic states (216 atoms): 345 s on one H100.", "HSE06 relaxation of the perfect supercell, and band edges in the primitive cell, in our DFT code (216 atoms): 13 s on one H100.", "HSE06 electron–phonon couplings with the band edges in our DFT code (216 atoms): 216 s on one H100.", "DD-r²SCAN in our DFT code: both charges' relaxations, the points of both curves, and the searches for lower electronic states (216 atoms): 395 s on one H100.", "DD-r²SCAN relaxation of the perfect supercell, and band edges in the primitive cell, in our DFT code (216 atoms): 15 s on one H100.", "HISS in our DFT code: both charges' relaxations, the points of both curves, and the searches for lower electronic states (216 atoms): 498 s on one H100.", "HISS relaxation of the perfect supercell, and band edges in the primitive cell, in our DFT code (216 atoms): 24 s on one H100.", "r²SCAN in our DFT code: both charges' relaxations, the points of both curves, and the searches for lower electronic states (216 atoms): 4,186 s on 32 vCPUs (Intel Xeon).", "r²SCAN relaxation of the perfect supercell, and band edges in the primitive cell, in our DFT code (216 atoms): 71 s on 32 vCPUs (Intel Xeon)."]}